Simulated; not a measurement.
{"formula": "Ge3Te2Se", "space_group": "P-3m1", "property": "Seebeck coefficient against doping and temperature", "of": {"carriers": "electrons"}, "method": {"name": "Boltzmann equation at a constant relaxation time, on HSE06's bands with spin–orbit coupling, as our own script fitted them to its levels and r²SCAN's", "program": "The DFT code and BoltzTraP2 26.3.1", "known_error": "In our tests on five undoped semimetals at 300 K, it had the wrong sign in two, and missed the measured coefficients by 8 to 79 μV/K, while it gave another, Fe₂VAl, a false gap of about 1 eV. In later tests with the DFT code on ScAs and WSi₂, whose bands overlap by over 1 eV, it had the right signs, and missed their small coefficients by up to 7 μV/K. In our tests on 16 doped crystals with gaps under 1 eV in r²SCAN, it missed 66 measured coefficients by 20 μV/K in the median, and nine in ten by under 70. Our checks add no k-points between the lines that a note describes, so a value can occasionally be off by several times what they show, above all where many bands cross near an edge, as in a supercell."}, "notes": ["The undoped values hang on the gap, and the coefficient above all on the assumption that electrons and holes have the same relaxation time. At 300 K they hold only for a perfect crystal, since a real one's defects can outnumber so few carriers.", "Each mass is that of one parabolic band with as many electrons and the same conductivity or Seebeck coefficient. Those are of the electrons alone, and count the undoped crystal's own among them.", "The values without an axis are for grains of all orientations side by side.", "While one sign of carrier conducts, the coefficient depends on how the relaxation time changes with energy, and not on its length. The second set of values has scattering in proportion to the density of states, which in doped crystals missed measurements by more, nearly always falling short, and sometimes had the wrong sign.", "Doping only moves the Fermi level in the static crystal's bands, which is crude at 10²¹ per cm³. Phonon drag and polarons are left out, and whether the crystal can be so doped or so heated isn't calculated.", "The remaining notes are on the crystal's structure and ground state.", "With spin–orbit coupling a gap in r²SCAN+rVV10 is usually too narrow, so it needn't be nearer the real one than the gap without."], "caution": "Some of these results are doubtful; see the notes after them.", "structure": {"cell": {"a": 4.118, "c": 10.044}, "sites": [["Ge", "1a", 0, 0, 0], ["Ge", "2d", "1/3", "2/3", 0.3473], ["Te", "2d", "1/3", "2/3", 0.8261], ["Se", "1b", 0, 0, 0.5]], "relaxed_in": "r²SCAN+rVV10", "starting_structure": "a calculated one from the Materials Project"}, "values": {"net_doping_per_cm3": [1e+18, 1e+19, 1e+20, 1e+21], "seebeck_coefficient_microvolt_per_K": {"300 K": [-375, -233, -146, -84], "600 K": [null, -426, -274, -148], "900 K": [null, -221, -349, -190]}, "seebeck_coefficient_with_scattering_by_density_of_states_microvolt_per_K": {"300 K": [null, null, -15, -31], "600 K": [null, -135, null, -56], "900 K": [183, null, -78, -81]}, "seebeck_coefficient_by_axis_microvolt_per_K": {"a": {"300 K": [-362, -228, -144, -82], "600 K": [null, -421, -270, -145], "900 K": [null, -229, -344, -186]}, "c": {"300 K": [null, null, -151, null], "600 K": [null, -441, -285, -156], "900 K": [null, null, -360, -200]}}, "conductivity_over_relaxation_time_1e18_per_ohm_m_s": {"300 K": [0.26, 2.2, 17, 140], "600 K": [0.35, 1.7, 15, 140], "900 K": [2.6, 2.6, 15, 140]}, "conductivity_over_relaxation_time_by_axis_1e18_per_ohm_m_s": {"a": {"300 K": [0.31, 2.5, 18, 150], "600 K": [0.38, 1.8, 17, 150], "900 K": [2.7, 2.8, 16, 140]}, "c": {"300 K": [null, null, 13, null], "600 K": [null, 1.3, 13, 120], "900 K": [2.4, 2.3, 12, 120]}}, "undoped_seebeck_coefficient_microvolt_per_K": {"300 K": 295, "600 K": 158, "900 K": null}, "undoped_seebeck_coefficient_with_scattering_by_density_of_states_microvolt_per_K": {"300 K": null, "600 K": null, "900 K": 180}, "undoped_seebeck_coefficient_by_axis_microvolt_per_K": {"a": {"300 K": null, "600 K": 143, "900 K": null}, "c": {"300 K": null, "600 K": null, "900 K": 118}}, "undoped_conductivity_over_relaxation_time_1e18_per_ohm_m_s": {"300 K": null, "600 K": null, "900 K": 2.6}, "undoped_conductivity_over_relaxation_time_by_axis_1e18_per_ohm_m_s": {"a": {"300 K": null, "600 K": 0.42, "900 K": 2.7}, "c": {"300 K": null, "600 K": null, "900 K": 2.5}}, "undoped_carriers_of_each_sign_per_cm3": {"300 K": 4400000000000000.0, "600 K": 5.5e+17, "900 K": 5.2e+18}, "fermi_level_above_the_conduction_band_bottom_eV": {"300 K": [-0.02, 0.05, 0.14, 0.29], "600 K": [-0.15, -0.04, 0.09, 0.26], "900 K": [-0.22, -0.16, 0.01, 0.23]}, "conductivity_mass_in_electron_masses": {"300 K": [0.11, 0.13, 0.17, 0.2], "600 K": [0.17, 0.17, 0.18, 0.2], "900 K": [0.19, 0.19, 0.2, 0.21]}, "seebeck_mass_in_electron_masses": {"300 K": [0.4, 0.59, 1.3, 3.0], "600 K": [null, 1.5, 1.9, 3.0], "900 K": [null, 2.3, 2.5, 2.9]}, "highest_power_factor_over_relaxation_time_1e10_W_per_m_K2_s": {"300 K": 99, "600 K": null, "900 K": null}, "doping_at_that_power_factor_per_cm3": {"300 K": 1e+21, "600 K": null, "900 K": null}, "seebeck_coefficient_at_that_power_factor_microvolt_per_K": {"300 K": -84, "600 K": null, "900 K": null}, "with_a_coefficient_of_at_least_100_microvolt_per_K": {"highest_power_factor_over_relaxation_time_1e10_W_per_m_K2_s": {"300 K": 75}, "doping_at_that_power_factor_per_cm3": {"300 K": 5e+20}, "seebeck_coefficient_at_that_power_factor_microvolt_per_K": {"300 K": -101}}, "gap_of_these_bands_eV": 0.29}, "ground_state": {"method": "r²SCAN+rVV10", "program": "dft", "energy_above_hull_meV_per_atom": 64, "magnetic_order": "none"}, "notes_on_the_results": {"notes": ["The bands are r²SCAN's, corrected by a fit to HSE06's own levels at 53 k-points. Near the edges the fit misses a point that is left out of it by about 7 meV, on average.", "The bands have a gap of 0.29 eV, against a gap of 0.03 eV in r²SCAN with spin–orbit coupling. HSE06 was made self-consistent on a thin k-mesh, which can widen a narrow gap by about 0.05 eV.", "Within 0.3 eV of their bottom, the conduction bands have minima at A (one valley), at L (3 valleys, 0.04 eV higher), at A (one valley, 0.17 eV higher) and at L (3 valleys, 0.21 eV higher). Valleys with a barrier of under 15 meV between them count as one. Where two bands cross, the interpolation can make the crossing look like a valley.", "The sums count the calculated bands' states within 1.2 eV of the band edges, with BoltzTraP2's limit on the Fermi function's argument (fd._FD_XMAX) set to 60. For the second set, our script finds the mean squared velocity at each energy in bins of 0.005 meV, on up to eight randomly shifted k-meshes.", "BoltzTraP2 interpolated the bands from 2,533 k-points that symmetry leaves distinct, and misses further points near the edges by about 1 meV. The crystal's lattice planes lie up to 10.0 Å apart, so each k-point near a band edge was put on a line of 12 across the zone, at right angles to those planes. As a check, the sums were repeated with lines of half as many, and with a Fourier series that is smoother from one line to the next, and on a coarser mesh of the interpolated bands, each time with other random shifts. That changes the given tables of Seebeck coefficients and conductivities by 5% or less, with a coefficient's size taken as at least 86 μV/K and at most 500. Any that it changes by over 5%, or doesn't give, is null, as is an axis's coefficient wherever its conductivity is. So is any mass or power factor that rests on one, or itself changes by over 10%, or whose best doping isn't settled.", "The undoped crystal's own electrons and holes change the coefficient by 10 μV/K or more up to 10¹⁹ per cm³ at 600 K and up to 10¹⁹ at 900 K, and the second set's often at heavier doping and lower temperature too. Those values, of which some even have their sign reversed, hang on the gap, and on giving electrons and holes the same relaxation time.", "The highest power factor is sought among the dopings of 10¹⁷ to 10²¹ per cm³ that give the coefficient the carriers' own sign, and leave the Fermi level within 0.5 eV of the gap. At 300 K it is still rising at one of those limits. At 300 K its coefficient is under 100 μV/K in size, so the carriers' own conduction of heat would leave a poor thermoelectric.", "The remaining notes are on the crystal's structure and ground state.", "Another structure of this formula, one from OQMD in space group P3m1, lies 19 meV per atom below the crystal.", "In r²SCAN+rVV10, a gap as narrow as this crystal's is often half the real one, or less."]}, "run_times": {"this_property": ["r²SCAN single point, 2 runs (6 atoms): 5 s (72 k-points) and 6 s (243 k-points) on 4 vCPUs.", "r²SCAN single point with band energies, 3 runs (6 atoms, 144 k-points): from 6 s (bands at 27 k-points) to 11 s (bands at 112 k-points) on 4 vCPUs, summing to 25 s.", "r²SCAN+SOC single point with band energies, 22 runs (6 atoms, 144 k-points): from 5 s (bands at 23 k-points) to 50 s (bands at 141 k-points) on 16 vCPUs, summing to 9.7 min.", "r²SCAN+SOC single point with band energies, 2 runs (6 atoms, 144 k-points): 20 s (bands at 4 k-points) and 24 s (bands at 7 k-points) on 4 vCPUs.", "Gaussian-process model of a hybrid's correction to the bands, 4 runs: 2 to 3 s each on 4 vCPUs (AMD EPYC), summing to 10 s.", "HSE06+SOC single point with band energies, 3 runs (6 atoms, 36 k-points, light settings): from 44 s (bands at 14 k-points) to 1.8 min (bands at 18 k-points) on 16 vCPUs (AMD EPYC), summing to 3.4 min.", "BoltzTraP2, band interpolation and Boltzmann transport, 4 runs (6 atoms, 8 bands): from 48 s to 1.9 min (both of those: 2,533 irreducible k-points) on 4 vCPUs, summing to 5.7 min.", "BoltzTraP2, band interpolation and search for valleys (6 atoms, 8 bands, 705 irreducible k-points): 19 s on 4 vCPUs (AMD EPYC).", "Together these used 4.0 vCPU-hours."]}}